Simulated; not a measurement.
{"formula": "LiCuAu2", "space_group": "P4/mmm", "property": "Bader charges", "method": {"name": "r²SCAN, with Bader's analysis of the density", "program": "our DFT code", "known_error": "In our tests on over 100 crystals, our DFT code's and VASP's mean charges of an element differed by 0.01 e in the median, and by about 0.3 e at most, in perchlorates, where our DFT code's match a calculation with all the electrons."}, "notes": ["A Bader charge is not an oxidation state: in a salt it's usually smaller, and in an alloy it also counts how the atoms share the space.", "Our own script averages the atoms' charges, and gives any maximum of the density on a bond between two like atoms of a non-metal or metalloid to those atoms.", "Electrons between the atoms, as in an electride, count as an atom's unless the density has a maximum there.", "The values leave out spin–orbit coupling."], "structure": {"cell": {"a": 4.108, "c": 3.439}, "sites": [["Li", "1a", 0, 0, 0], ["Cu", "1c", 0.5, 0.5, 0], ["Au", "2e", 0, 0.5, 0.5]], "relaxed_in": "r²SCAN", "starting_structure": "a calculated one from the Alexandria database"}, "values": {"mean_charges_e": {"Li": 0.87, "Cu": 0.28, "Au": -0.57}, "mean_basin_volumes_Å3": {"Li": 3.1, "Cu": 11.9, "Au": 21.5}}, "ground_state": {"method": "r²SCAN", "program": "our DFT code", "energy_above_hull_meV_per_atom": 0, "magnetic_order": "none"}, "run_times": {"this_property": ["Our DFT code, r²SCAN single point with Bader charges (4 atoms, 3,718 k-points): 23 s on 4 vCPUs (Intel Xeon)."]}}